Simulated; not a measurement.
{"formula": "Tl2PdI2Br2", "space_group": "Pmm2", "property": "orbital make-up of the electronic states", "method": {"name": "r²SCAN+rVV10, with Löwdin's projections of the states", "program": "our DFT code", "known_error": "In our tests on 61 crystals, our DFT code and VASP agreed within 0.05 eV on a centre and 1 point on a share nine times in ten, but another choice of orbitals often changes a share by 10 to 60% of itself, and typically moves a centre by 0.1 eV, or by 0.3 for an early metal's d and 0.7 for a metal's p."}, "notes": ["Our DFT code projects the states on free atoms' orbitals, made orthogonal by Löwdin's method, and our own script averages over energy, so counts and shares are approximate.", "A shell's centre is the mean energy of the middle 80% of its filled states, over all its element's atoms, and its marks are the means around their 10% and 90% points. Its count includes its share of the bonds, so a formally empty shell has one too.", "The shares of the highest filled and the lowest empty state are means over any states that are degenerate with them. Those within 0.3 eV can differ, since a flatter band nearby can outweigh that state.", "The rest of the states lies in shells that aren't named, such as most elements' outer s, or in no orbital, as between the atoms. Most metals' empty p shells aren't projected on, so their neighbours' counts and shares take in part of that weight.", "These states are calculated without spin–orbit coupling, which would split Br 4p, I 5p and Tl 6p."], "caution": "The crystal's structure or ground state is in some doubt; see the notes after the results.", "values": {"filled_shells": {"Tl 6s": {"electrons_per_atom": 2.0, "centre_eV": -4.05, "lower_mark_eV": -5.4, "upper_mark_eV": -0.9}, "Tl 6p": {"electrons_per_atom": 0.9, "centre_eV": null, "lower_mark_eV": null, "upper_mark_eV": -1.0}, "Pd 4d": {"electrons_per_atom": 9.0, "centre_eV": -2.05, "lower_mark_eV": -4.2, "upper_mark_eV": -0.7}, "I 5p": {"electrons_per_atom": 5.1, "centre_eV": -2.01, "lower_mark_eV": -4.2, "upper_mark_eV": -0.5}, "Br 4p": {"electrons_per_atom": 5.3, "centre_eV": -2.56, "lower_mark_eV": -4.5, "upper_mark_eV": -1.0}}, "shares_within_0.3_eV_of_the_valence_band_top_percent": {"I 5p": 38, "Br 4p": 21, "Pd 4d": 20, "Tl 6s": 19, "Tl 6p": 1, "the rest": 1}, "shares_within_0.3_eV_of_the_conduction_band_bottom_percent": {"Pd 4d": 40, "I 5p": 27, "Br 4p": 20, "Tl 6p": 5, "the rest": 8}, "shares_of_the_highest_filled_state_percent": {"I 5p": 30, "Tl 6s": 29, "Br 4p": 24, "Pd 4d": 17}, "shares_of_the_lowest_empty_state_percent": {"Pd 4d": 41, "I 5p": 22, "Br 4p": 19, "Tl 6p": 8, "the rest": 9}}, "structure": {"cell": {"a": 4.346, "b": 7.659, "c": 7.642}, "sites": [["Tl", "1a", 0, 0, 0], ["Tl", "1b", 0, 0.5, 0.4511], ["Pd", "1c", 0.5, 0, 0.4744], ["I", "2h", 0.5, 0.2401, 0.7149], ["Br", "2h", 0.5, 0.2297, 0.2442]], "relaxed_in": "r²SCAN+rVV10", "starting_structure": "a calculated one from the Open Quantum Materials Database"}, "ground_state": {"method": "r²SCAN+rVV10", "program": "our DFT code", "energy_above_hull_meV_per_atom": 57, "magnetic_order": "none"}, "notes_on_the_results": {"notes": ["Part of Tl 6p lies far down, among the s bands, which pull its lower mark down to −13.8 eV, and can pull its centre too, which comes out at −4.12 eV, so neither is given as a value.", "Energies are from the valence-band top, and states are counted down to −12 eV, or −17 for Tl 6s, Tl 6p, I 5p and Br 4p. A shell may have gaps between its marks, so its centre is a mean and needn't be a level. Weight in a distant band can pull a mark far out, and the centre too.", "The remaining notes are on the crystal's structure and ground state.", "In our tests on compounds of Rh, Ir, Pd, Pt or Au with oxygen or a halogen, so narrow a gap in r²SCAN+rVV10 was typically 45 to 65% narrower than HSE06's, which may itself be too wide."]}, "run_times": {"this_property": ["Our DFT code, r²SCAN+rVV10 single point with density of states (7 atoms, 112 k-points, 832-point k-mesh for the density of states): 34 s on 16 vCPUs (Intel Xeon)."]}}